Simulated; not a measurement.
{"material": "amorphous Fe₄₀Ni₃₉Hf₁₁B₁₀", "nominal_atomic_percent": {"B": 10.0, "Fe": 40.0, "Hf": 11.0, "Ni": 39.0}, "how_its_cells_were_made": "The learned potential PET-OMat-S 1.0 cooled 4 melts of about 100 atoms (starting temperature 4000 to 4300 K) at 110 to 120 K/ps, with its pressure corrected to DFT's, to 45% of their starting temperature, and then to 300 K in a few ps. VASP, in r²SCAN at one k-point, with collinear spin from a ferromagnetic start, then relaxed each glass's atoms and volume at 0 K. So fast a quench leaves more disorder than a real glass has, and the composition may really crystallise or unmix.", "cell": "Number 4 of 4. One cell's values scatter about the glass's.", "atoms_in_the_cell": {"B": 10, "Fe": 40, "Hf": 11, "Ni": 39}, "structure": {"method": "A learned potential's quench, relaxed in r²SCAN by VASP.", "cubic_cell_side_angstrom": 10.562, "positions_angstrom": {"B": [[3.5, 2.19, 2.13], [1.34, 2.8, 3.47], [9.36, 10.48, 8.33], [5.9, 9.38, 9.27], [9.96, 7.75, 2.91], [3.73, 6.26, 8.76], [9.17, 2.74, 9.41], [1.85, 1.62, 7.36], [4.46, 9.46, 5.31], [9.91, 1.5, 5.49]], "Fe": [[10.01, 0.59, 0.22], [0.52, 9.44, 9.27], [10.48, 7.3, 0.8], [3.65, 9.67, 9.73], [8.09, 1.09, 9.5], [8.33, 6.22, 8.21], [2.38, 10.23, 7.86], [10.42, 5.89, 6.63], [1.53, 1.95, 1.53], [6.99, 2.3, 2.81], [5.8, 8.67, 3.61], [3.74, 8.32, 1.43], [10.04, 4.31, 8.45], [6.17, 0.31, 5.42], [3.37, 2.64, 4.14], [8.66, 10.19, 5.74], [3.8, 0.93, 5.84], [6.31, 1.73, 7.33], [1.86, 5.56, 7.95], [4.95, 10.1, 7.54], [9.62, 6.02, 4.31], [1.24, 5.15, 10.26], [7.62, 0.37, 1.25], [1.85, 3.14, 8.97], [2.28, 7.59, 9.75], [8.36, 7.11, 6.05], [3.9, 5.65, 6.8], [5.68, 2.65, 4.93], [8.07, 2.68, 0.74], [0.61, 3.27, 6.83], [0.11, 9.99, 4.16], [3.67, 8.0, 7.46], [2.27, 0.59, 3.36], [3.7, 6.31, 3.23], [5.03, 3.58, 2.52], [5.97, 5.49, 8.75], [6.47, 8.59, 5.93], [0.26, 10.5, 6.75], [3.15, 3.25, 6.59], [7.47, 8.47, 1.92]], "Hf": [[9.77, 1.59, 2.87], [5.56, 1.17, 10.16], [4.15, 5.43, 0.5], [1.35, 9.48, 1.42], [8.75, 5.14, 10.5], [1.83, 4.85, 4.85], [8.42, 8.82, 9.98], [0.16, 4.68, 2.24], [6.65, 6.07, 3.95], [8.13, 4.21, 6.21], [5.02, 0.48, 3.08]], "Ni": [[6.92, 6.83, 10.54], [8.44, 8.32, 4.08], [3.93, 4.2, 8.81], [1.21, 7.29, 3.47], [0.04, 3.07, 0.15], [2.64, 4.14, 2.26], [1.21, 8.11, 7.43], [2.27, 7.16, 5.59], [1.95, 0.89, 9.99], [4.81, 7.6, 9.74], [3.28, 8.78, 3.67], [5.72, 9.37, 0.71], [5.51, 3.84, 7.04], [3.55, 2.78, 0.21], [9.49, 9.55, 2.06], [5.61, 7.01, 1.85], [6.24, 6.12, 6.49], [1.34, 1.62, 5.26], [10.22, 3.45, 4.64], [0.12, 1.5, 8.65], [6.63, 7.88, 8.18], [7.52, 3.5, 8.65], [6.78, 4.82, 1.61], [10.53, 8.05, 5.43], [8.83, 1.74, 7.24], [8.34, 4.11, 3.32], [7.66, 10.46, 3.53], [7.34, 10.16, 7.82], [8.06, 1.95, 4.92], [4.56, 7.36, 5.21], [5.87, 3.66, 10.36], [9.34, 8.59, 7.58], [2.06, 6.56, 1.45], [10.45, 6.9, 9.04], [3.52, 0.42, 1.14], [8.55, 6.42, 2.15], [3.78, 1.66, 8.33], [4.64, 4.73, 4.82], [2.24, 9.65, 5.56]]}}, "density": {"method": "The volume that VASP's r²SCAN gave after the learned potential's quench.", "known_error": "Against 31 measured amorphous metals it was 3% high on average, and its root-mean-square error in a change was 9%.", "g_per_cm3": 9.29}}